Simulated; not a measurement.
{"formula": "Y2IrCu", "space_group": "P2_1/m", "property": "optical response and colour of a metal", "method": {"name": "r²SCAN", "program": "dft", "known_error": "In our tests on 21 metals, its reflectance near 633 nm missed the measured one by 4 percentage points in the median, but by 19 to 28 in copper, TiN and AuAl₂, and in an earlier test by 38 in VN."}, "notes": ["The spectrum is that of independent particles, without local fields or spin–orbit coupling. The free electrons' damping isn't calculated, but taken as 0.1 eV. The transitions between bands are smeared by 0.1 eV, and their lifetimes, which would smooth peaks and dips, are left out.", "A reflectance is a flat surface's at normal incidence, and the colour is that of its mirror reflection in daylight. They and ε are means over polarisations. The film is free-standing and has that mean ε, and the sunlight is AM1.5G. The sphere is far smaller than the wavelength, and a value for a range is a mean over photon energy. The dip is the lowest clear local minimum from 390 to 750 nm, and its place is only rough.", "r²SCAN puts the filled d bands of Cu too high, so any transitions from them begin too low, in a true metal by some tenths of an eV.", "The lowest plasmon is taken as the first energy at which ε₁ rises through zero with an ε₂ under 2, or under 5 if that zero is sharp. The strongest peak of energy loss can lie far higher. Over 8 eV ε₁ often grazes zero, so the plasmon can be many eV wide, and another zero could have counted. Its energy hasn't been tested against measurement."], "caution": "The crystal's structure or ground state is in some doubt; see the notes after the results.", "values": {"unscreened_plasma_energy_of_free_electrons_eV": 3.55, "least_unscreened_plasma_energy_over_polarisations_eV": 2.84, "polarisation_of_plasmon_and_onset": "in the direction in which the crystal conducts best", "lowest_plasmon_eV": 12.66, "interband_onset_eV": null, "reflectance_percent": {"450 nm": 53, "550 nm": 50, "633 nm": 50, "650 nm": 50}, "permittivity_at_633_nm": {"ε1": 0.5, "ε2": 16}, "dip_in_reflectance": {"wavelength_nm": 600, "reflectance_percent": 49}, "interband_ε2": {"0.5 eV": 58, "0.75 eV": 34, "1 eV": 32, "1.25 eV": 27, "1.5 eV": 21, "2 eV": 16, "3 eV": 12, "5 eV": 6.0}, "colour_CIELAB": {"L*": 76, "a*": 0, "b*": -3, "C*": 3}, "sunlight_absorbed_by_an_opaque_piece_percent": 43, "daylight_through_a_10_nm_film_percent": 26, "width_of_hyperbolic_range_eV": 0.0, "absorption_of_a_small_sphere_in_water_um2_per_um3": {"400 to 700 nm": 16, "700 to 1350 nm": 6.2}, "mean_interband_ε2_from_800_to_2500_nm": 32}, "structure": {"cell": {"a": 5.594, "b": 4.244, "c": 7.728, "beta": 110.58}, "sites": [["Y", "2e", 0.2159, 0.25, 0.4372], ["Y", "2e", 0.2256, 0.25, 0.9239], ["Ir", "2e", 0.6461, 0.25, 0.2841], ["Cu", "2e", 0.6518, 0.25, 0.7887]], "relaxed_in": "r²SCAN", "starting_structure": "a calculated one from the Alexandria database"}, "ground_state": {"method": "r²SCAN", "program": "dft", "energy_above_hull_meV_per_atom": 0, "magnetic_order": "none"}, "notes_on_the_results": {"notes": ["The DFT code found the electrons' ground state again for the spectrum, with its own PAW datasets, at the structure that an earlier build had relaxed. The spectrum's ε₁ includes, at each photon energy, the part from the empty bands above those that are summed, and from the atoms' cores where their datasets allow that.", "The free electrons' plasma energy is 3.55 eV (4.1 along b, 3.6 at 9° from c and 2.8 nearly perpendicular to the bc plane). The plasmon is given for light polarised in the direction in which the crystal conducts best. That polarisation's ε₁ first rises through zero at 1.39 eV, but with an ε₂ of 24 that is too damped to count as a plasmon. The lowest zero that is sharp, or has little loss, is the plasmon at 12.66 eV.", "For light polarised in the direction in which the crystal conducts best, the ε₂ of the transitions between bands is already over 1 at 0.3 eV, the lowest energy that is looked at, so no onset is given. A clear window, in which it stays under 1 just above the plasmon, is looked for only where the plasmon lies under 5 eV.", "At 633 nm, by axis, ε is −1.0 + 22i along b, −0.86 + 14i nearly perpendicular to the bc plane and 3.4 + 14i at 4° from c. Depending on the polarisation, the reflectance runs from 44 to 56%, a contrast of 12 points.", "The absorption of a small sphere of it in water has no strong, clear peak between 0.5 and 5 eV, but rises to 85 μm² per μm³ by 5 eV. The sphere's plasmon needs ε₁ near −3.5 and a small ε₂.", "From 1.72 eV to 2.88 eV, ε₁ is negative for one polarisation and positive for another, and that is the widest of several such stretches. But to count as hyperbolic it has to be larger in size than ε₂ in both, and no such range is 0.05 eV wide. Within that stretch it comes nearest at 2.50 eV, where ε is −4.6 + 19i along b and 3.5 + 15i nearly perpendicular to the bc plane.", "The remaining notes are on the crystal's structure and ground state.", "Learned potentials relaxed some other structures of this formula and put them higher, and DFT didn't calculate them, so one may still be lower."]}, "run_times": {"this_property": ["r²SCAN single point with independent-particle optics (8 atoms, 350 k-points, 82 empty bands, k·p interpolation between 175 of the k-points): 35 s on 16 vCPUs (Intel Xeon)."]}}